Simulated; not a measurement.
{"formula": "PbSe", "space_group": "Fm-3m", "property": "the elastic constants, and the bulk, shear and Young's moduli", "method": {"name": "small strains, starting from the crystal as relaxed in SCAN", "program": "VASP 6.6.1", "run_in": "SCAN", "as_run": ["VASP strained the relaxed crystal, in SCAN."], "in_general": "The cell is strained slightly along each independent direction, its atoms are relaxed, and the elastic constants are read from the stresses, in the ground state's own method and magnetic order. The moduli are Hill's means for a dense polycrystal at 0 K. They say how a perfect crystal gives at first, and nothing of when it yields or breaks. Our DFT code, VASP or ABINIT gives the forces and stresses, and our own scripts fit the constants to them. Outside our DFT code they also relax the atoms, and they correct VASP's stress for its cutoff."}, "notes": ["VASP strained the relaxed crystal, in SCAN."], "caution": "Some of these results are doubtful; see the notes after them.", "structure": {"cell": {"a": 6.151}, "sites": [["Pb", "4a", 0, 0, 0], ["Se", "4b", 0.5, 0.5, 0.5]], "relaxed_in": "SCAN", "starting_structure": "a measured one from the Crystallography Open Database"}, "values": {"bulk_modulus_in_GPa": 53, "shear_modulus_in_GPa": 30, "Young's_modulus_in_GPa": 75}, "notes_on_the_results": {"notes": ["Elastic constants in GPa (atoms relaxed under strains of about 1%): C₁₁ = 131, C₁₂ = 13.5, C₄₄ = 18.1.", "A polycrystal, by Hill's mean: bulk modulus 52.8 GPa, shear modulus 29.8 GPa, Young's modulus 75.2 GPa, Poisson's ratio 0.26. The crystal is so anisotropic that the mean is only a rough guide, since Reuss's and Voigt's bounds put the shear modulus between 25.1 and 34.5 GPa."]}, "run_times": {"this_calculation": ["The learned potential PET-OMat, finite-difference Hessian to precondition DFT's relaxation, 2 runs (2 atoms): 1 s each on 4 vCPUs (AMD EPYC).", "VASP, SCAN relaxation in a fixed cell for the elastic constants, 2 runs (2 atoms, 7×7×7 k-mesh, 1 step): 32 to 35 s each on 4 vCPUs (Intel Xeon).", "Together these used 4.6 vCPU-minutes."]}}